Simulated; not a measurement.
{"formula": "CsEuO2", "space_group": "P6_3/mmc", "property": "electric field gradients and quadrupole couplings", "method": {"name": "r²SCAN", "program": "dft", "known_error": "In our tests on 74 crystals, none a known magnet or with a U, 83 quadrupole couplings lay typically 10% from the measured ones, but small ones can be far off, and in four salts with nearly degenerate d orbitals Fe's Mössbauer splittings were mostly 1.6 to 3 times too large."}, "notes": ["The gradients are for atoms at rest. Vzz is the tensor's principal value of largest size. A coupling is the size of eQVzz/h, for the isotope's tabulated quadrupole moment Q (Stone, IAEA, INDC(NDS)-0833, 2021).", "Spin–orbit coupling is left out, which can move the gradients at and beside Eu. In our tests it moved some heavy elements' by next to nothing, and Bi's in Bi₂Se₃ by over half.", "The gradients are those of the magnetic state, whose order, uneven filling of the orbitals or slight distortion can give a site a gradient or an asymmetry that the structure's symmetry forbids. Where it makes a site's atoms differ, the largest is given. An NQR line leaves out the hyperfine field of that order, which would split it.", "The remaining notes are on the crystal's structure and ground state.", "r²SCAN puts Eu's filled 4f levels too high, which narrows the gap of a compound of divalent Eu or closes it, and its volume can be 5% too small. It also binds trivalent Eu too weakly, by about 0.6 eV for each Eu atom beyond its usual error, in our test against measurement.", "Beside the open 4f shell of trivalent Ce, Eu or Yb, the gap in r²SCAN usually opens at the 4f levels, and was 4 to 8 times too narrow in our tests on five oxides.", "r²SCAN can choose the wrong magnetic order, or give one to a crystal that really has none."], "caution": "The crystal's structure or ground state is in some doubt; see the notes after the results.", "structure": {"cell": {"a": 3.626, "c": 13.587}, "sites": [["Cs", "2c", "1/3", "2/3", 0.25], ["Eu", "2a", 0, 0, 0], ["O", "4f", "1/3", "2/3", 0.5831]], "relaxed_in": "r²SCAN", "starting_structure": "a calculated one, made by putting other elements into a structure from the Materials Project or the Crystallography Open Database and relaxing it with the learned potential PET-OMat"}, "values": {"sites": {"Cs": {"Vzz_1e21_V_per_m2": -22.8, "asymmetry": 0.0, "isotope": "133Cs", "quadrupole_coupling_size_MHz": 1.89, "highest_NQR_line_MHz": 0.406}, "Eu": {"Vzz_1e21_V_per_m2": null}, "O": {"Vzz_1e21_V_per_m2": 1.37, "asymmetry": 0.0, "Vzz_axis": "along c", "isotope": "17O", "quadrupole_coupling_size_MHz": 0.85, "highest_NQR_line_MHz": 0.255}}}, "ground_state": {"method": "r²SCAN", "program": "dft", "energy_above_hull_meV_per_atom": 0, "magnetic_order": "ferromagnetic", "kind_of_order_is_decided_in_this_method": false}, "notes_on_the_results": {"notes": ["In 10²¹ V/m², Vzz comes out as +19.1 (asymmetry 0.00) at Eu. That isn't given as a value, since the f shell isn't half full, and this calculation can't be relied on for which of its orbitals are filled.", "By Löwdin's projections, O's p orbital along the axis of Vzz holds 1.61 electrons, and the two across it 1.65 each on average. These counts move charge from anions to cations, so they compare only between sites with like neighbours, and to about 0.03 electron. In our tests an imbalance of under 0.2 electron followed the gradient poorly.", "The remaining notes are on the crystal's structure and ground state.", "Its Eu has a moment of about 6 μB, which marks it as trivalent, or nearly so. The real trivalent ion has no moment in its ground state, since its orbital moment, which is left out here, cancels its spin. r²SCAN also puts its one empty majority-spin 4f level at or just above the Fermi level, which closes any real gap or makes it far too narrow.", "The magnetic order is undecided, since the lowest states are too close to rank with confidence."]}, "run_times": {"this_property": ["r²SCAN single point with electric field gradients (8 atoms, 400 k-points, spin-polarised): 53 s on 4 vCPUs (Intel Xeon).", "r²SCAN single point (8 atoms, 400 k-points, spin-polarised): 59 s on 4 vCPUs (Intel Xeon).", "Together these used 7.5 vCPU-minutes."]}}